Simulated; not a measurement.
{"formula": "Li3ScTi2Se6", "space_group": "C2/m", "property": "band gap", "method": {"name": "HSE06, without phonons or spin–orbit coupling", "program": "dft", "known_error": "In our tests on 44 magnetic insulators of 3d metals, HSE06 missed the measured gap, mostly an edge of absorption, by 0.7 eV on average, and was usually too wide."}, "notes": ["The least direct gap is taken within one spin.", "Whether the gap is direct is judged in the zone of the magnetic cell, which is twice as large as the crystal's primitive cell and folds its bands.", "HSE06 can hold up moments and open a false gap in a compound that is really a metal, as many with one d electron or a mixed valence are.", "The remaining notes are on the crystal's structure and ground state.", "r²SCAN can give a metal moments that are too large, or that the real one lacks, and can choose the wrong order."], "caution": "The crystal's structure or ground state is in some doubt; see the notes after the results.", "structure": {"cell": {"a": 6.512, "b": 11.313, "c": 6.764, "beta": 108.9}, "sites": [["Li", "2a", 0, 0, 0], ["Li", "4g", 0, 0.3359, 0], ["Sc", "2d", 0, 0.5, 0.5], ["Ti", "4h", 0, 0.1701, 0.5], ["Se", "4i", 0.2372, 0, 0.7359], ["Se", "8j", 0.2504, 0.1699, 0.2609]], "relaxed_in": "r²SCAN", "starting_structure": "a calculated one from the Alexandria database"}, "values": {"band_gap_eV": 1.35, "gap_type": "indirect", "least_direct_gap_eV": 1.57}, "ground_state": {"method": "r²SCAN", "program": "dft", "energy_above_hull_meV_per_atom": 24, "band_gap_eV": 0.0, "magnetic_order": "ferromagnetic", "kind_of_order_is_decided_in_this_method": false}, "notes_on_the_results": {"notes": ["Both edges belong to the majority spin.", "HSE06 was started in more than one way, since it can stay in whichever state of an open shell it begins with.", "The run that is given began from a filling of the orbitals that a search in PBEsol+U had found, with a U on the d or f orbitals in its semilocal first stage alone.", "It ends 0.9 meV per atom below the state that HSE06 reaches from r²SCAN's moments alone, on the same structure, though in another build of the DFT code.", "Another state of the electrons lies only 0.9 meV per atom above this one in HSE06, and has a gap of about 1.5 eV, so the result hangs on a very small difference in energy.", "The structure was relaxed as a metal's, since r²SCAN leaves it no gap.", "The remaining notes are on the crystal's structure and ground state.", "The magnetic order is undecided, since an order that lay near or below parallel spins in rougher runs has no final run on this structure.", "A distortion to a lower symmetry strains the crystal by up to 0.3% and shifts atoms by up to 0.06 Å, which is averaged out in the structure that is given.", "The ground state's bands, in r²SCAN, touch or overlap only slightly, and that functional can close a real gap."]}, "run_times": {"this_property": ["HSE06 single point with band energies (24 atoms, 32 k-points, bands at 9 k-points, spin-polarised): 5.6 min on 32 vCPUs (Intel Xeon).", "PBEsol+U single point (24 atoms, 8 k-points, spin-polarised): 1.8 min on 4 vCPUs (Intel Xeon).", "PBEsol+U single point (24 atoms, 8 k-points, spin-polarised): 8 s on 16 vCPUs (Intel Xeon).", "PBEsol+U search for the lowest filling of the orbitals (24 atoms, 8 k-points, spin-polarised, light settings): 10 min on 4 vCPUs (Intel Xeon).", "HSE06 single point with band energies (24 atoms, 32 k-points, bands at 9 k-points, spin-polarised): 19 min on 32 vCPUs (Intel Xeon).", "Together these used 14 vCPU-hours."]}}